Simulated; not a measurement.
{"formula": "Co2ZrIn", "space_group": "Fm-3m", "property": "magnetic moments under pressure", "method": {"name": "r²SCAN, from cells of slightly less and more volume with the shape and atoms relaxed, at 0 K", "program": "dft", "known_error": "In our tests of r²SCAN on three strongly magnetic metals, the net moment's fall with pressure was within 12% of the measured one in two of them, but three times too small in YFe₂, and in 29 crystals whose d ln m/d ln V was 1 or more, another meta-GGA found no magnetic order in half, and typically differed by a factor of two in the rest."}, "notes": ["The remaining notes are on the crystal's structure and ground state.", "r²SCAN can give a metal moments that are too large, or that the real one lacks, and can choose the wrong order."], "caution": "The crystal's structure or ground state is in some doubt; see the notes after the results.", "values": {"log_moment_slope_with_log_volume": 1.33, "hydrostatic_bulk_modulus_GPa": 135}, "structure": {"cell": {"a": 6.3}, "sites": [["Co", "8c", 0.25, 0.25, 0.25], ["Zr", "4a", 0, 0, 0], ["In", "4b", 0.5, 0.5, 0.5]], "relaxed_in": "r²SCAN", "starting_structure": "a calculated one from the Open Quantum Materials Database"}, "ground_state": {"method": "r²SCAN", "program": "dft", "energy_above_hull_meV_per_atom": 0, "magnetic_order": "antiferromagnetic"}, "notes_on_the_results": {"notes": ["With 2% less and more volume (steps of 0.02 in ln V), and the shape and atoms relaxed, in the same magnetic order, the pressure changes by +2.82 and −2.58 GPa, which is a bulk modulus of 135 GPa.", "The integral of the spin density's size, which is 0.83 μB per atom, changes by −2.70% when squeezed and by +2.61% when stretched, so d ln m/d ln V is 1.33.", "The remaining notes are on the crystal's structure and ground state.", "In its magnetic order, a distortion strains the crystal by up to 1.9%, which is averaged out in the structure that is given."]}, "run_times": {"this_property": ["r²SCAN relaxation in a fixed cell, 5 runs (8 atoms, 720 k-points, spin-polarised, 1 step): 12 to 16 s each on 16 vCPUs (AMD EPYC), summing to 66 s."]}}